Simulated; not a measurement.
{"formula": "Ca3RhAg", "space_group": "Fmmm", "property": "Bader charges", "method": {"name": "r²SCAN, with Bader's analysis of the density", "program": "our DFT code", "known_error": "In our tests on over 100 crystals, our DFT code's and VASP's mean charges of an element differed by 0.01 e in the median, and by about 0.3 e at most, in perchlorates, where our DFT code's match a calculation with all the electrons."}, "notes": ["Sites are numbered by element in the order of the structure's list, and are given only where an element's atoms differ by 0.05 e or more.", "A Bader charge is not an oxidation state: in a salt it's usually smaller, and in an alloy it also counts how the atoms share the space.", "Our own script averages the atoms' charges, and gives any maximum of the density on a bond between two like atoms of a non-metal or metalloid to those atoms.", "Electrons between the atoms, as in an electride, count as an atom's unless the density has a maximum there."], "structure": {"cell": {"a": 6.478, "b": 9.93, "c": 16.067}, "sites": [["Ca", "8i", 0, 0, 0.1948], ["Ca", "16m", 0, 0.1846, 0.3911], ["Rh", "8f", 0.25, 0.25, 0.25], ["Ag", "8g", 0.2056, 0, 0]], "relaxed_in": "r²SCAN", "starting_structure": "a calculated one from the Alexandria database"}, "values": {"mean_charges_e": {"Ca": 1.24, "Rh": -2.16, "Ag": -1.57}, "charges_of_unlike_sites_e": {"Ca1": 1.28, "Ca2": 1.23}, "mean_basin_volumes_Å3": {"Ca": 16.3, "Rh": 38.5, "Ag": 41.8}}, "ground_state": {"method": "r²SCAN", "program": "our DFT code", "energy_above_hull_meV_per_atom": 26, "magnetic_order": "none"}, "run_times": {"this_property": ["Our DFT code, r²SCAN single point with Bader charges (10 atoms, 324 k-points): 26 s on 4 vCPUs (AMD EPYC)."]}}